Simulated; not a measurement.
{"formula": "NdCo2Ge2", "space_group": "I4/mmm", "property": "optical response and colour of a metal", "method": {"name": "r²SCAN", "program": "our DFT code", "known_error": "In our tests on 21 metals, its reflectance near 633 nm missed the measured one by 4 percentage points in the median, but by 19 to 28 in copper, TiN and AuAl₂, and in an earlier test by 38 in VN."}, "notes": ["The spectrum is that of independent particles, without local fields or spin–orbit coupling. The free electrons' damping isn't calculated, but taken as 0.1 eV. The transitions between bands are smeared by 0.1 eV, and their lifetimes, which would smooth peaks and dips, are left out.", "A reflectance is a flat surface's at normal incidence, and the colour is that of its mirror reflection in daylight. They and ε are means over polarisations. The film is free-standing and has that mean ε, and the sunlight is AM1.5G. The sphere is far smaller than the wavelength, and a value for a range is a mean over photon energy.", "These are the figures of the magnetic order that is given, and can change much with that order. The plasma energy and colour can be far off if the moments are false. Its magnetic order, with its orbitals, has less symmetry than the structure, and so adds to any difference between polarisations. Domains, or warmth, would average that part out. The 4f electrons of Nd are held in the core, so every transition from or to them is missing.", "The lowest plasmon is taken as the first energy at which ε₁ rises through zero with an ε₂ under 2, or under 5 if that zero is sharp. The strongest peak of energy loss can lie far higher. Over 8 eV ε₁ often grazes zero, so the plasmon can be many eV wide, and another zero could have counted. Its energy hasn't been tested against measurement.", "The remaining notes are on the crystal's structure and ground state.", "Nd is calculated as trivalent, with its 4f electrons held in the core, so their moment and levels are left out. Its PAW file is pslibrary's, regenerated with an added f projector that was set by agreement with VASP.", "r²SCAN can give a metal moments that are too large, or that the real one lacks, and can choose the wrong order."], "caution": "The crystal's structure or ground state is in some doubt; see the notes after the results.", "structure": {"cell": {"a": 4.087, "c": 9.97}, "sites": [["Nd", "2a", 0, 0, 0], ["Co", "4d", 0, 0.5, 0.25], ["Ge", "4e", 0, 0, 0.3656]], "relaxed_in": "r²SCAN", "starting_structure": "a calculated one from the Materials Project"}, "values": {"unscreened_plasma_energy_of_free_electrons_eV": 3.44, "polarisation_of_plasmon_and_onset": "along c", "lowest_plasmon_eV": 16.78, "interband_onset_eV": null, "reflectance_percent": {"450 nm": 40, "550 nm": 44, "633 nm": 44, "650 nm": 45}, "permittivity_at_633_nm": {"ε1": 3.5, "ε2": 13}, "interband_ε2": {"0.5 eV": 53, "0.75 eV": 29, "1 eV": 21, "1.25 eV": 17, "1.5 eV": 14, "2 eV": 13, "3 eV": 10, "5 eV": 10}, "colour_CIELAB": {"L*": 72, "a*": -2, "b*": 4, "C*": 4}, "sunlight_absorbed_by_an_opaque_piece_percent": 50, "daylight_through_a_10_nm_film_percent": 32, "width_of_hyperbolic_range_eV": null, "absorption_of_a_small_sphere_in_water_um2_per_um3": {"400 to 700 nm": 17, "700 to 1350 nm": 7.9}, "mean_interband_ε2_from_800_to_2500_nm": 24}, "ground_state": {"method": "r²SCAN", "program": "our DFT code", "energy_above_hull_meV_per_atom": 0, "magnetic_order_without_4f_moments": "antiferromagnetic"}, "notes_on_the_results": {"notes": ["The free electrons' plasma energy is 3.44 eV (3.1 across c and 4.0 along c). The plasmon is given for light polarised along c, where the crystal conducts best. That polarisation's ε₁ first rises through zero at 1.62 eV, but with an ε₂ of 13 that is too damped to count as a plasmon. The lowest zero that is sharp, or has little loss, is the plasmon at 16.78 eV.", "For light polarised along c, the ε₂ of the transitions between bands is already over 1 at 0.3 eV, the lowest energy that is looked at, so no onset is given. A clear window, in which it stays under 1 just above the plasmon, is looked for only where the plasmon lies under 5 eV.", "At 633 nm, depending on the polarisation, the reflectance runs from 42 to 48%, a contrast of 7 points by the unrounded values.", "The absorption of a small sphere of it in water has no strong, clear peak between 0.5 and 5 eV, but rises to 41 μm² per μm³ by 5 eV. The sphere's plasmon needs ε₁ near −3.5 and a small ε₂.", "From 0.50 eV to 1.62 eV, ε₁ is negative for one polarisation and positive for another, and that is the widest of several such stretches. But to count as hyperbolic it has to be larger in size than ε₂ in both, and no such range is 0.05 eV wide. Within that stretch it comes nearest at 0.68 eV, where ε is −9.9 + 34i across c and −51 + 39i along c.", "The order of its spins splits polarisations that the structure makes alike, so its contrast between polarisations and any hyperbolic range may owe something to that order, and aren't given as values.", "The remaining notes are on the crystal's structure and ground state.", "In its magnetic order, a distortion strains the crystal by up to 1.1%, which is averaged out in the structure that is given."]}, "run_times": {"this_property": ["Our DFT code, r²SCAN single point with independent-particle optics (10 atoms, 800 k-points, 80 empty bands, spin-polarised): 79 min on 16 vCPUs (AMD EPYC)."]}}